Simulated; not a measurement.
{"formula": "ZnPdBr6", "space_group": "C2/m", "property": "spin–orbit splittings at the band edges", "method": {"name": "r²SCAN with spin–orbit coupling", "program": "dft", "known_error": "In our tests on 11 semiconductors with no atom heavier than tellurium, r²SCAN's split-off energies were typically 5% under the measured ones (in Carrier and Wei, arXiv:cond-mat/0403409), while its gaps are usually too narrow, and its spin splittings have had only one test against measurement (Sakano et al., arXiv:1205.3005)."}, "notes": ["The bands, and so the gap, were made self-consistent with spin–orbit coupling, with no atom moved.", "The crystal has an inversion, which with time reversal keeps every level twofold, so no band's spins are split.", "Coordinates of k are in the reciprocal axes of the conventional cell."], "caution": "The crystal's structure or ground state is in some doubt; see the notes after the results.", "values": {"r²SCAN_gap_without_the_coupling_eV": 0.55, "r²SCAN_gap_with_the_coupling_eV": 0.54, "valence_top_at": "Γ", "conduction_bottom_at": "zone-boundary point k = (0, 1, 0.5)", "valence_spin_splitting_meV": 0, "valence_spin_splitting_coefficient_α_eV_Å": 0, "conduction_spin_splitting_meV": 0, "conduction_spin_splitting_coefficient_α_eV_Å": 0}, "structure": {"cell": {"a": 7.905, "b": 10.412, "c": 6.398, "beta": 110.46}, "sites": [["Zn", "2a", 0, 0, 0], ["Pd", "2c", 0, 0, 0.5], ["Br", "4i", 0.2693, 0, 0.3856], ["Br", "8j", 0.1285, 0.1659, 0.7929]], "relaxed_in": "r²SCAN+rVV10", "starting_structure": "a calculated one from the Alexandria database"}, "ground_state": {"method": "r²SCAN+rVV10", "program": "dft", "energy_above_hull_meV_per_atom": 64, "magnetic_order": "none"}, "notes_on_the_results": {"notes": ["Without the coupling, neither edge is a threefold level that lies clear of the other bands, so no split-off energy is given.", "The remaining notes are on the crystal's structure and ground state.", "In our tests on compounds of Rh, Ir, Pd, Pt or Au with oxygen or a halogen, so narrow a gap in r²SCAN+rVV10 was typically 45 to 65% narrower than HSE06's, which may itself be too wide."]}, "run_times": {"this_property": ["r²SCAN single point, 2 runs (8 atoms): 8 s (40 k-points) and 28 s (160 k-points) on 4 vCPUs (Intel Xeon).", "r²SCAN single point with band energies (8 atoms, 96 k-points, bands at 173 k-points): 9 s on 16 vCPUs (Intel Xeon).", "r²SCAN single point with band energies (8 atoms, 96 k-points, bands at 20 k-points): 21 s on 4 vCPUs (Intel Xeon).", "r²SCAN+SOC single point with band energies (8 atoms, 80 k-points, with a search for the band edges over many further k-points): 18 s on 16 vCPUs (Intel Xeon).", "Together these used 11 vCPU-minutes."]}}